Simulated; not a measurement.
{"formula": "Ni5CuZn3", "space_group": "P-62m", "property": "electric field gradients and quadrupole couplings", "method": {"name": "r²SCAN", "program": "our DFT code", "known_error": "In our tests on 74 crystals, none a known magnet or with a U, 83 quadrupole couplings lay typically 10% from the measured ones, but small ones can be far off, and in four salts with nearly degenerate d orbitals Fe's Mössbauer splittings were mostly 1.6 to 3 times too large."}, "notes": ["The gradients are for atoms at rest. Vzz is the tensor's principal value of largest size. A coupling is the size of eQVzz/h, for the isotope's tabulated quadrupole moment Q (Stone, IAEA, INDC(NDS)-0833, 2021). A site's number counts its element's sites in the structure's order.", "The gradients are those of the magnetic state, whose order, uneven filling of the orbitals or slight distortion can give a site a gradient or an asymmetry that the structure's symmetry forbids. Where it makes a site's atoms differ, the largest is given. An NQR line leaves out the hyperfine field of that order, which would split it."], "caution": "Some of these results are doubtful; see the notes after them.", "structure": {"cell": {"a": 6.853, "c": 2.526}, "sites": [["Ni", "2c", "1/3", "2/3", 0], ["Ni", "3f", 0.3074, 0, 0], ["Cu", "1b", 0, 0, 0.5], ["Zn", "3g", 0.6363, 0, 0.5]], "relaxed_in": "r²SCAN", "starting_structure": "a calculated one from the Alexandria database"}, "values": {"sites": {"Ni1": {"Vzz_1e21_V_per_m2": -1.47, "asymmetry": 0.0, "isotope": "61Ni", "quadrupole_coupling_size_MHz": 5.78, "highest_NQR_line_MHz": 2.89}, "Ni2": {"Vzz_1e21_V_per_m2": -1.41, "asymmetry": 0.74, "isotope": "61Ni", "quadrupole_coupling_size_MHz": 5.51, "highest_NQR_line_MHz": 2.99}, "Cu": {"Vzz_1e21_V_per_m2": -0.62, "asymmetry": 0.0, "Vzz_axis": "along c (towards a neighbouring Cu)", "isotope": "63Cu", "quadrupole_coupling_size_MHz": 3.29, "highest_NQR_line_MHz": 1.64}, "Zn": {"Vzz_1e21_V_per_m2": -1.3, "asymmetry": 0.65, "isotope": "67Zn", "quadrupole_coupling_size_MHz": 3.82, "highest_NQR_line_MHz": 1.07}}}, "ground_state": {"method": "r²SCAN", "program": "our DFT code", "energy_above_hull_meV_per_atom": 91, "magnetic_order": "ferromagnetic", "kind_of_order_is_decided_in_this_method": false}, "notes_on_the_results": {"notes": ["By Löwdin's projections, Cu's d orbitals hold 9.79 electrons, and dxy + dx²−y² − (dxz + dyz)/2 − dz² is −0.01, with z along the axis of Vzz. These counts move charge from anions to cations, so they compare only between sites with like neighbours, and to about 0.03 electron. A positive imbalance makes Vzz more positive, but uneven p orbitals, which aren't counted, often outweigh it.", "The gradient at Ni1 and Ni2 is less sure than the known error says. In our repeats of gradients over 0.3 × 10²¹ V/m² that passed our other checks, our DFT code's and VASP's sizes differed by over a quarter at 17 of 48 sites of Ni and 12 of 44 of Ir, against 4% of all others.", "At Ni1, Ni2 and Zn, a coarser mesh of k-points may change the gradient by up to a quarter, or by 0.04 × 10²¹ V/m² where it is small.", "The remaining notes are on the crystal's structure and ground state.", "The magnetic order is undecided, since the lowest states are too close to rank with confidence. DFT often gives a metal weak moments that the real one lacks, so this one's may not be real."]}, "run_times": {"this_property": ["Our DFT code, r²SCAN single point with electric field gradients, 2 runs (9 atoms, spin-polarised): 94 s (2,500 k-points) and 2.2 min (4,608 k-points) on 16 vCPUs (AMD EPYC).", "Our DFT code, r²SCAN single point (9 atoms, 1,280 k-points, spin-polarised): 5.2 min on 4 vCPUs (Intel Xeon).", "Together these used 81 vCPU-minutes."]}}